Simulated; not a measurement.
{"formula": "LaRh2As", "space_group": "Cmcm", "property": "optical response and colour of a metal", "method": {"name": "r²SCAN", "program": "dft", "known_error": "In our tests on 21 metals, its reflectance near 633 nm missed the measured one by 4 percentage points in the median, but by 19 to 28 in copper, TiN and AuAl₂, and in an earlier test by 38 in VN."}, "notes": ["The spectrum is that of independent particles, without local fields or spin–orbit coupling. The free electrons' damping isn't calculated, but taken as 0.1 eV. The transitions between bands are smeared by 0.1 eV, and their lifetimes, which would smooth peaks and dips, are left out.", "A reflectance is a flat surface's at normal incidence, and the colour is that of its mirror reflection in daylight. They and ε are means over polarisations. The film is free-standing and has that mean ε, and the sunlight is AM1.5G. The sphere is far smaller than the wavelength, and a value for a range is a mean over photon energy.", "r²SCAN misplaces the f levels of La, so the transitions from or to them are unreliable.", "The lowest plasmon is taken as the first energy at which ε₁ rises through zero with an ε₂ under 2, or under 5 if that zero is sharp. The strongest peak of energy loss can lie far higher. Over 8 eV ε₁ often grazes zero, so the plasmon can be many eV wide, and another zero could have counted. Its energy hasn't been tested against measurement."], "structure": {"cell": {"a": 4.093, "b": 18.715, "c": 4.057}, "sites": [["La", "4c", 0, 0.0978, 0.25], ["Rh", "4c", 0, 0.4547, 0.25], ["Rh", "4c", 0, 0.7507, 0.25], ["As", "4c", 0, 0.325, 0.25]], "relaxed_in": "r²SCAN", "starting_structure": "a guess, made by putting other elements into another crystal's structure, and relaxing or resizing it with learned potentials"}, "values": {"unscreened_plasma_energy_of_free_electrons_eV": 3.1, "least_unscreened_plasma_energy_over_polarisations_eV": 2.52, "polarisation_of_plasmon_and_onset": "along c", "lowest_plasmon_eV": 12.28, "interband_onset_eV": null, "reflectance_percent": {"450 nm": 49, "550 nm": 51, "633 nm": 49, "650 nm": 50}, "permittivity_at_633_nm": {"ε1": 4.9, "ε2": 18}, "interband_ε2": {"0.5 eV": 37, "0.75 eV": 33, "1 eV": 33, "1.25 eV": 24, "1.5 eV": 23, "2 eV": 18, "3 eV": 16, "5 eV": 8.3}, "colour_CIELAB": {"L*": 76, "a*": -1, "b*": 1, "C*": 1}, "sunlight_absorbed_by_an_opaque_piece_percent": 47, "daylight_through_a_10_nm_film_percent": 24, "width_of_hyperbolic_range_eV": 0.0, "absorption_of_a_small_sphere_in_water_um2_per_um3": {"400 to 700 nm": 13, "700 to 1350 nm": 5.0}, "mean_interband_ε2_from_800_to_2500_nm": 30}, "ground_state": {"method": "r²SCAN", "program": "dft", "energy_above_hull_meV_per_atom": 0, "magnetic_order": "none"}, "notes_on_the_results": {"notes": ["The free electrons' plasma energy is 3.10 eV (2.7 along a, 2.5 along b and 3.9 along c). The plasmon is given for light polarised along c, where the crystal conducts best. That polarisation's ε₁ first rises through zero at 0.69 eV, but with an ε₂ of 27 that is too damped to count as a plasmon. The lowest zero that is sharp, or has little loss, is the plasmon at 12.28 eV.", "For light polarised along c, the ε₂ of the transitions between bands is already over 1 at 0.3 eV, the lowest energy that is looked at, so no onset is given. A clear window, in which it stays under 1 just above the plasmon, is looked for only where the plasmon lies under 5 eV.", "At 633 nm, depending on the polarisation, it reflects 46% along a, 53% along b and 47% along c, a contrast of 7 points.", "The absorption of a small sphere of it in water has no strong, clear peak between 0.5 and 5 eV, but rises to 55 μm² per μm³ by 5 eV. The sphere's plasmon needs ε₁ near −3.5 and a small ε₂.", "From 4.39 eV to 5.14 eV, ε₁ is negative for one polarisation and positive for another, and that is the widest of several such stretches. But to count as hyperbolic it has to be larger in size than ε₂ in both, and no such range is 0.05 eV wide. Within that stretch it comes nearest at 4.92 eV, where ε is 0.05 + 8.8i along a, 1.9 + 8.5i along b and −1.3 + 7.1i along c."]}, "run_times": {"this_property": ["r²SCAN single point with independent-particle optics (8 atoms, 432 k-points, 216-point k-mesh for the optics, 152 bands, k·p interpolation between the k-points): 2.5 min on 4 vCPUs (AMD EPYC)."]}}